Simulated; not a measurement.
{"formula": "CaCu", "space_group": "Pnma", "property": "Bader charges", "method": {"name": "r²SCAN, with Bader's analysis of the density", "program": "our DFT code", "known_error": "In our tests on over 100 crystals, our DFT code's and VASP's mean charges of an element differed by 0.01 e in the median, and by about 0.3 e at most, in perchlorates, where our DFT code's match a calculation with all the electrons."}, "notes": ["A Bader charge is not an oxidation state: in a salt it's usually smaller, and in an alloy it also counts how the atoms share the space.", "Our own script averages the atoms' charges, and gives any maximum of the density on a bond between two like atoms of a non-metal or metalloid to those atoms.", "Electrons between the atoms, as in an electride, count as an atom's unless the density has a maximum there.", "The remaining notes are on the crystal's structure and ground state.", "A crystal with this formula and space group has been made, but this one began from another, predicted structure, and needn't have the same arrangement of atoms."], "values": {"mean_charges_e": {"Ca": 1.3, "Cu": -1.3}, "mean_basin_volumes_Å3": {"Ca": 16.3, "Cu": 30.8}}, "structure": {"cell": {"a": 7.74, "b": 4.221, "c": 5.772}, "sites": [["Ca", "4c", 0.1797, 0.25, 0.1234], ["Cu", "4c", 0.0281, 0.25, 0.6]], "relaxed_in": "r²SCAN", "starting_structure": "a calculated one from the Open Quantum Materials Database"}, "ground_state": {"method": "r²SCAN", "program": "our DFT code", "energy_above_hull_meV_per_atom": 0, "magnetic_order": "none"}, "run_times": {"this_property": ["Our DFT code, r²SCAN single point with Bader charges (8 atoms, 480 k-points): 53 s on 4 vCPUs (Intel Xeon)."]}}